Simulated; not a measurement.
{"title": "Electromigration barriers: the Cu vacancy on CuAl2(001)", "crystal": {"formula": "CuAl2", "structure": "θ phase", "space group": "I4/mcm (140)", "r²SCAN conventional cell's edges in Å, and its angles": [6.002, 6.002, 4.799, 90.0, 90.0, 90.0]}, "face": "An ideal cut, bare and relaxed, with no search for a reconstruction or segregation. It has Al outermost. Of this plane's 2 ideal cuts it's the lowest in r²SCAN, at the exact composition. Those cuts are all between whole layers. A face with only part of its top layer wasn't among them, and can be lower.", "method": "Plane-wave PAW DFT, in a periodic slab of 96 atoms, 8.2 Å thick, with its lowest layers held, about 15 Å of vacuum and a dipole correction, at the perfect crystal's lattice at 0 K, with no spin–orbit coupling or zero-point energy. The learned potential PET-MAD proposed the starting structures, and gives none of the values. Structures and vibrations are r²SCAN's, without spin, with 0.25 eV of Gaussian smearing and k-points about 0.26 Å⁻¹ apart. Energies are single points on an interpolated mesh that is twice as fine, extrapolated from 0.15 eV of smearing to none, each with a search for lower electronic and magnetic states at 0.26 Å⁻¹. PBEsol and RPBE take those structures, scaled to their own volumes of the crystal. The smooth cutoff's middle is 450 eV in r²SCAN and 360 eV in the others. The vibrations of form 2, form 3, the saddle of hop 2 and the saddle of hop 4 were run separately, in 22 minutes on an H100, and aren't among its listed runs.", "lab_check": "This method missed its lab check. The main method differed from 11 measured barriers of a metal's own adatom, on faces of Al, Cu, Ir, Rh and W, by 22% on average (9 too high), and gave no value for 1 more. Our limit for passing is 20%. Vacancies, formation energies and compounds' faces are unchecked.", "our_tests": "In r²SCAN, on pure metals, larger slabs moved 47 defects' easiest barriers on average by 5% of their mean size (0.29 eV at most, and 8 by over 10%), their formation energies by 10% (0.22 eV, and 22), and 39 activation energies by 4% (0.28 eV, and 7). Denser k-points moved barriers and activation energies by under 1% on average, and δD's prefactor by up to twofold. Compounds' faces weren't tested so. A search can miss a lower form or route. ", "about": "As this defect travels it carries 1 Cu atom the other way. A migration barrier is the highest saddle of the lowest route found on which the defect advances without end, over the lowest form that has the same atoms, which needn't lie on that route. How much it carries depends on its number too, so the activation energy adds its formation energy, with atoms taken from or given to the bulk. That is an effective energy at 300 °C, with the chemical potentials that the bulk's single defects set at the exact composition. δD is its number per area in equilibrium, with its vibrations' entropy, times its diffusion coefficient and an atom's volume, on a terrace with no steps or thermal expansion. Neither δD nor the activation energy is given where it forms for under 0.15 eV in this slab, since a face with so cheap a defect wouldn't stay as it was cut. Rates are from classical harmonic transition-state theory, with the forms in equilibrium with each other, and are poor for barriers under about 0.15 eV. All methods use r²SCAN's vibrations of all the free atoms, in which any mode under 0.7 THz counts as that, but for a saddle's unstable one. Diffusion is that of a walk on the listed hops. A hop with no prefactor of its own takes that of r²SCAN's limiting one, and a form with no vibrations of its own takes the entropy of r²SCAN's lowest. The walk's count of parallel paths can be threefold off. The temperatures stand for a working chip, an accelerated test and the hottest step in making its wiring, at zero pressure. The current's force isn't calculated here. Lengths are in Å, volumes in Å³, charges in e and moments in μB. Bader charges are rough, and are left out where the program found their basins unstable. In r²SCAN the Cu vacancy on (001) rests at 0 K as Al vacancy and Al on Cu's site, which is 0.07 eV lower, and its barrier counts from there.", "search": {"about": "The potential tried hops of near atoms of either element into an empty site, and of two in a chain where one alone fell back. The defect had to stay within about 5 Å across, with at most three further misplaced atoms or empty sites, and no deeper than 1.6 Å. That width left out its displaced neighbours. It sought no saddle over 7 eV. r²SCAN screened the likely hops by single points, and refined the lowest routes by climbing-image elastic bands. Where a route went out and back over one saddle, we then sought a path between that detour's ends, by elastic bands.", "on the potential": {"forms": 29, "elastic bands": 139}, "in r²SCAN": {"single points": 50, "relaxations": 11, "elastic bands": 9}}, "effective formation energy of its lowest form, eV": {"PBEsol": 0.9}, "supercell": [[12.0034, 0.0, 0.0], [0.0, 12.0034, 0.0], [0.0, 0.0, 23.0]], "top layers of the clean face, in r²SCAN": {"Al": {"mean Bader charge": 0.8}, "Cu": {"mean Bader charge": -2.55}}, "forms, with energies over each method's lowest": [{"form": 1, "energy, eV": {"r²SCAN": 0.0, "PBEsol": 0.01, "RPBE": 0.0}, "in r²SCAN": {"parts": [{"part": "Al vacancy", "site's depth under the top": 0.0, "neighbours": {"Al": "1 at 2.18, 1 at 2.24, 1 at 2.74, 1 at 2.93, 1 at 3.03", "Cu": "1 at 2.50"}, "neighbours in the perfect cell": {"Cu": "2 at 2.47", "Al": "1 at 2.60, 1 at 2.76, 2 at 2.93"}}, {"part": "Al on Cu's site", "site's depth under the top": 1.0, "neighbours": {"Cu": "1 at 2.59", "Al": "2 at 2.63, 2 at 2.71, 1 at 2.76, 1 at 2.80, 1 at 2.86"}}], "the parts' distances from each other, from an antisite's lattice site": [2.47], "structure": {"elements, in order": "Al16Cu16Al48Cu15", "positions": [[5.046, 3.9565, 7.6998], [2.0452, 5.046, 7.6998], [0.9557, 2.0452, 7.6998], [3.9565, 0.9557, 7.6998], [5.046, 9.9582, 7.6998], [2.0452, 11.0477, 7.6998], [0.9557, 8.0469, 7.6998], [3.9565, 6.9574, 7.6998], [11.0477, 3.9565, 7.6998], [8.0469, 5.046, 7.6998], [6.9574, 2.0452, 7.6998], [9.9582, 0.9557, 7.6998], [11.0477, 9.9582, 7.6998], [8.0469, 11.0477, 7.6998], [6.9574, 8.0469, 7.6998], [9.9582, 6.9574, 7.6998], [3.0008, 3.0008, 6.5], [0.0, 0.0, 6.5], [0.0, 0.0, 8.8997], [3.0008, 3.0008, 8.8997], [3.0008, 9.0025, 6.5], [0.0, 6.0017, 6.5], [0.0, 6.0017, 8.8997], [3.0008, 9.0025, 8.8997], [9.0025, 3.0008, 6.5], [6.0017, 0.0, 6.5], [6.0017, 0.0, 8.8997], [9.0025, 3.0008, 8.8997], [9.0025, 9.0025, 6.5], [6.0017, 6.0017, 6.5], [6.0017, 6.0017, 8.8997], [9.0025, 9.0025, 8.8997], [2.0137, 0.9655, 10.063], [5.047, 2.0502, 10.0314], [3.9642, 5.0441, 10.0494], [0.9476, 3.9444, 10.0379], [5.0615, 3.9514, 12.4639], [2.0668, 5.0811, 12.416], [0.9922, 2.1385, 12.5179], [3.8929, 0.9605, 12.4178], [0.138, 0.0514, 14.0266], [5.0563, 2.0514, 14.7115], [3.8878, 5.0766, 14.7085], [1.102, 4.1257, 14.7848], [2.0553, 6.9529, 10.038], [5.0543, 8.0412, 10.0361], [3.9476, 11.0515, 10.0413], [0.9492, 9.9732, 10.0486], [5.0494, 9.9655, 12.5174], [2.0786, 10.9925, 12.3804], [0.9772, 8.087, 12.4447], [3.9818, 6.9464, 12.4686], [2.0597, 6.9616, 14.7308], [5.1739, 8.0707, 14.7029], [3.5809, 11.3489, 14.5884], [1.1728, 9.8037, 14.899], [8.0532, 0.9471, 10.0536], [11.0386, 2.0165, 10.0727], [9.9514, 5.053, 10.0311], [6.9626, 3.9612, 10.0466], [11.0521, 3.9957, 12.4205], [8.0602, 5.0529, 12.4832], [6.9451, 2.0357, 12.4461], [9.899, 0.9746, 12.5091], [7.8872, 1.0463, 14.807], [11.1623, 2.4057, 14.7014], [9.9583, 5.1031, 14.7205], [6.919, 3.8675, 14.7056], [8.0437, 6.9676, 10.0502], [11.0498, 8.0597, 10.0354], [9.9862, 11.0521, 10.071], [6.9583, 9.9619, 10.0396], [11.0417, 9.9677, 12.5142], [8.01, 11.0591, 12.4383], [6.9706, 8.0494, 12.4703], [9.9615, 6.9664, 12.4742], [8.097, 6.9105, 14.725], [11.1718, 8.144, 14.6786], [9.6684, 11.153, 14.6982], [6.9591, 9.9401, 14.732], [3.007, 3.0125, 11.3005], [0.0001, 0.0283, 11.4389], [3.0292, 3.0117, 13.7294], [3.0306, 8.9787, 11.2827], [0.0035, 6.0256, 11.2773], [0.0105, 6.0457, 13.7066], [3.0921, 8.9727, 13.7316], [8.995, 3.0152, 11.2963], [5.9739, 0.0019, 11.305], [5.9273, -0.0247, 13.7601], [9.0094, 3.0123, 13.7512], [9.008, 9.0131, 11.3039], [6.0168, 6.0031, 11.3111], [6.0112, 5.9651, 13.7789], [9.0293, 8.9954, 13.7671]]}}}, {"form": 2, "energy, eV": {"r²SCAN": 0.07, "PBEsol": 0.0, "RPBE": 0.04}, "in r²SCAN": {"parts": [{"part": "Cu vacancy", "site's depth under the top": 1.0}], "its vibrations' entropy over form 1's, in k": 1.9, "its share of these defects at 300 °C": 0.29}}, {"form": 3, "energy, eV": {"r²SCAN": 0.35, "PBEsol": 0.44, "RPBE": 0.2}, "in r²SCAN": {"parts": [{"part": "Cu vacancy", "site's depth under the top": 1.0}, {"part": "Al on Cu's site", "site's depth under the top": 1.0}, {"part": "Cu on Al's site", "site's depth under the top": 0.0}], "the parts' distances from each other, from an antisite's lattice site": [4.24, 2.47, 2.47], "other atoms far off any site, with that distance": [["Al", 1.08], ["Al", 0.89], ["Cu"], ["Al", 0.68]], "its vibrations' entropy over form 1's, in k": 3.3, "its share of these defects at 300 °C": 0.02}}, {"form": 4, "energy, eV": {"r²SCAN": 0.39, "PBEsol": 0.44, "RPBE": 0.32}, "in r²SCAN": {"parts": [{"part": "Al vacancy", "site's depth under the top": 0.0}, {"part": "Al on Cu's site", "site's depth under the top": 1.0}, {"part": "Al on Cu's site", "site's depth under the top": 1.0}, {"part": "Cu on Al's site", "site's depth under the top": 0.0}], "the parts' distances from each other, from an antisite's lattice site": [4.14, 2.47, 3.22, 4.24, 2.47, 2.47], "other atoms far off any site, with that distance": [["Al", 1.32], ["Cu", 0.81], ["Al", 0.6]]}}, {"form": 5, "energy, eV": {"r²SCAN": 0.57, "PBEsol": 0.66, "RPBE": 0.45}, "in r²SCAN": {"parts": [{"part": "Al vacancy", "site's depth under the top": 0.0}, {"part": "Al on Cu's site", "site's depth under the top": 1.0}, {"part": "Al on Cu's site", "site's depth under the top": 1.0}, {"part": "Cu on Al's site", "site's depth under the top": 0.0}], "the parts' distances from each other, from an antisite's lattice site": [2.47, 4.14, 3.22, 4.24, 2.47, 2.47], "other atoms far off any site, with that distance": [["Al", 1.02], ["Al", 0.69]]}}], "hops, with energies likewise": [{"hop": 1, "from form": 1, "to form": 2, "moves": ["Al goes 1.98 Å, from Cu's site to Al's site"], "saddle, eV": {"r²SCAN": 0.13, "PBEsol": 0.11, "RPBE": 0.08}}, {"hop": 2, "from form": 4, "to form": 3, "moves": ["Al goes 1.79 Å, from Cu's site to Al's site", "Cu goes 1.64 Å", "Al goes 1.47 Å, from Al's site to off the sites", "Al goes 1.2 Å, from Al's site to off the sites"], "saddle, eV": {"r²SCAN": 0.4, "PBEsol": 0.5, "RPBE": 0.26}, "r²SCAN Vineyard prefactor from form 1, THz": 52.0}, {"hop": 3, "from form": 1, "to form": 3, "moves": ["Cu goes 2.25 Å, from Cu's site to Al's site", "Al goes 1.07 Å, from Al's site to off the sites"], "saddle, eV": {"r²SCAN": 0.45, "PBEsol": 0.48, "RPBE": 0.31}, "r²SCAN Vineyard prefactor from form 1, THz": 76.0}, {"hop": 4, "from form": 4, "to form": 5, "moves": ["Al goes 2.18 Å"], "saddle, eV": {"r²SCAN": 0.6, "PBEsol": 0.64, "RPBE": 0.48}, "r²SCAN Vineyard prefactor from form 1, THz": 14.0}], "directions": {"in any direction": {"the hops in one period of r²SCAN's route, each in some orientation and sense": [3, 2, 2, 3, 1, 1, 3, 2, 2, 3, 1, 1], "limiting hop": {"r²SCAN": 3, "PBEsol": 2, "RPBE": 3}, "migration barrier, eV": {"r²SCAN": 0.45, "PBEsol": 0.5, "RPBE": 0.31, "spread": "0.19 eV, or 45% of their mean size"}, "each method's limiting saddle over the plain Cu vacancy on (001), eV": {"r²SCAN": 0.38, "PBEsol": 0.5, "RPBE": 0.26}, "activation energy, with its formation, eV": {"r²SCAN": 1.3, "PBEsol": 1.4, "RPBE": 1.05, "spread": "0.35 eV, or 28% of their mean size"}, "rates": {"r²SCAN unstable mode, i THz": 1.2, "r²SCAN Vineyard prefactor from form 1, in the fixed cell, THz": 76.0, "prefactor in a method with another limiting hop or lowest form, from r²SCAN's vibrations of those, as used, THz": {"PBEsol": 7.7}, "log10 of the passages over one such saddle each way, per second, over the number of defects in the lowest form": {"100 °C": {"r²SCAN": 7.9, "PBEsol": 6.2, "RPBE": 9.7, "spread": 3.5}, "300 °C": {"r²SCAN": 10.0, "PBEsol": 8.5, "RPBE": 11.2, "spread": 2.7}, "400 °C": {"r²SCAN": 10.5, "PBEsol": 9.2, "RPBE": 11.6, "spread": 2.4}}}, "log10 of the defect's own diffusion coefficient at 300 °C, in cm²/s": {"r²SCAN": -6.1, "PBEsol": -6.9, "RPBE": -5.0}, "log10 of δD, in cm³/s": {"100 °C": {"r²SCAN": -26.1, "PBEsol": -27.5, "RPBE": -22.6, "spread": 4.9}, "300 °C": {"r²SCAN": -20.0, "PBEsol": -21.0, "RPBE": -17.8, "spread": 3.2}, "400 °C": {"r²SCAN": -18.3, "PBEsol": -19.2, "RPBE": -16.4, "spread": 2.8}}, "limiting saddle, in r²SCAN": {"moving atoms": [{"element": "Cu", "off the straight line": 0.27, "neighbours": {"Al": "1 at 2.52, 1 at 2.54, 1 at 2.55, 1 at 2.56, 1 at 2.62, 1 at 2.92, 1 at 2.98"}, "Bader charge": -1.13}, {"element": "Al", "off the straight line": 0.15, "neighbours": {"Cu": "1 at 2.49, 1 at 2.54", "Al": "1 at 2.63, 1 at 2.75, 1 at 2.82, 1 at 2.84, 1 at 3.07, 1 at 3.19"}, "Bader charge": 0.49}], "structure": {"elements, in order": "Al16Cu16Al48Cu15", "positions": [[5.046, 3.9565, 7.6998], [2.0452, 5.046, 7.6998], [0.9557, 2.0452, 7.6998], [3.9565, 0.9557, 7.6998], [5.046, 9.9582, 7.6998], [2.0452, 11.0477, 7.6998], [0.9557, 8.0469, 7.6998], [3.9565, 6.9574, 7.6998], [11.0477, 3.9565, 7.6998], [8.0469, 5.046, 7.6998], [6.9574, 2.0452, 7.6998], [9.9582, 0.9557, 7.6998], [11.0477, 9.9582, 7.6998], [8.0469, 11.0477, 7.6998], [6.9574, 8.0469, 7.6998], [9.9582, 6.9574, 7.6998], [3.0008, 3.0008, 6.5], [0.0, 0.0, 6.5], [0.0, 0.0, 8.8997], [3.0008, 3.0008, 8.8997], [3.0008, 9.0025, 6.5], [0.0, 6.0017, 6.5], [0.0, 6.0017, 8.8997], [3.0008, 9.0025, 8.8997], [9.0025, 3.0008, 6.5], [6.0017, 0.0, 6.5], [6.0017, 0.0, 8.8997], [9.0025, 3.0008, 8.8997], [9.0025, 9.0025, 6.5], [6.0017, 6.0017, 6.5], [6.0017, 6.0017, 8.8997], [9.0025, 9.0025, 8.8997], [2.0296, 0.9575, 10.0539], [5.0595, 2.0641, 10.026], [3.9533, 5.0597, 10.0319], [0.9397, 3.9358, 10.0318], [5.0647, 3.9292, 12.3589], [2.0758, 5.0749, 12.3628], [0.992, 2.1887, 12.4065], [3.8855, 0.9712, 12.3315], [0.2757, 0.0889, 14.0347], [4.7163, 2.0192, 14.7326], [3.9432, 4.7512, 14.6567], [1.3025, 4.1563, 14.8], [2.0531, 6.9584, 10.0421], [5.0453, 8.0434, 10.0436], [3.9574, 11.034, 10.0528], [0.9433, 9.9566, 10.0282], [4.9808, 10.0228, 12.5876], [2.0733, 10.9613, 12.328], [0.9739, 8.0235, 12.4572], [3.9999, 6.9632, 12.4895], [2.1973, 6.8013, 14.6526], [5.2133, 8.1245, 14.7116], [3.4092, 11.5256, 14.5823], [0.8305, 9.5966, 14.7436], [8.0633, 0.9524, 10.0498], [11.0299, 2.0139, 10.0885], [9.9403, 5.0461, 10.0308], [6.9776, 3.9683, 10.0645], [11.0286, 4.0054, 12.4092], [8.0243, 5.0324, 12.5396], [6.939, 2.0164, 12.4452], [9.9799, 1.0063, 12.5911], [7.9727, 0.8994, 14.7393], [11.3064, 2.4874, 14.6743], [9.9293, 5.1561, 14.7101], [6.7071, 3.7388, 14.6535], [8.0422, 6.9574, 10.0387], [11.0509, 8.0611, 10.0285], [9.9882, 11.0575, 10.0645], [6.9454, 9.9574, 10.0274], [11.0396, 9.9186, 12.4795], [8.0447, 11.0851, 12.4253], [6.9258, 8.0928, 12.4293], [9.9389, 6.9603, 12.4272], [8.0458, 6.9816, 14.7101], [10.8709, 7.9027, 14.8163], [9.8219, 11.0607, 14.7126], [6.9798, 10.0316, 14.7334], [3.0136, 3.0278, 11.3182], [0.0019, 0.0136, 11.4323], [2.1961, 1.7797, 14.5773], [3.0278, 8.9618, 11.3185], [-0.0119, 6.0241, 11.2719], [0.0249, 5.996, 13.7171], [3.0264, 9.0153, 13.8512], [8.9923, 3.0046, 11.339], [5.9912, -0.0111, 11.295], [5.8854, 0.0446, 13.7559], [8.9864, 3.0124, 13.8534], [8.9902, 9.0123, 11.2686], [6.0183, 6.015, 11.3107], [5.982, 5.9643, 13.7847], [8.9806, 9.0141, 13.6927]]}}}}, "for reference, copper's vacancy on (111), calculated alike": {"migration barrier, eV": {"PBEsol": 0.75, "RPBE": 0.63}, "activation energy, with its formation, eV": {"r²SCAN": 1.61, "PBEsol": 1.68, "RPBE": 1.35}}, "doubts": ["Some of these results are doubtful; see the notes after them."], "notes_on_the_results": {"doubts": ["Its barrier is sensitive to the k-points and smearing, as it's a third higher on the elastic band's own."]}, "run_times": ["r²SCAN relaxation of the crystal, and its stresses in each functional, in the DFT code (6 atoms): 61 s on 16 vCPUs (AMD EPYC).", "r²SCAN relaxation of the clean face in the DFT code (24 atoms): 17 s on 16 vCPUs (AMD EPYC).", "r²SCAN relaxation, 2 runs (95 to 96 atoms): 19 to 61 s each on 16 vCPUs (Intel Xeon, Intel Xeon 6975P-C).", "r²SCAN single point, with a search for lower electronic states, in the DFT code, 11 runs (95 to 96 atoms): 302 to 1,838 s each on 16 vCPUs (AMD EPYC, Intel Xeon).", "PBEsol single point, with a search for lower electronic states, in the DFT code, 4 runs (95 to 96 atoms): 14 to 17 s each on one H100.", "RPBE single point, with a search for lower electronic states, in the DFT code, 4 runs (95 to 96 atoms): 14 to 15 s each on one H100.", "r²SCAN vibrations in the DFT code (96 atoms): 31 s on one H100.", "search for forms and paths on a learned potential (95 atoms): 2,670 s on 16 vCPUs (AMD EPYC).", "r²SCAN single points on proposed structures in the DFT code, 9 runs (95 atoms): 11 to 23 s each on one H100.", "r²SCAN relaxation, 10 runs (95 atoms): 9 to 15 s each on one H100.", "r²SCAN climbing-image elastic band in the DFT code, 4 runs (95 atoms): 329 to 907 s each on 16 vCPUs (AMD EPYC, Intel Xeon).", "r²SCAN climbing-image elastic band in the DFT code, 5 runs (95 atoms): 24 to 33 s each on one H100.", "PBEsol single point, with a search for lower electronic states, in the DFT code, 10 runs (95 atoms): 114 to 383 s each on 16 vCPUs (AMD EPYC, Intel Xeon).", "RPBE single point, with a search for lower electronic states, in the DFT code, 10 runs (95 atoms): 131 to 398 s each on 16 vCPUs (AMD EPYC, Intel Xeon).", "r²SCAN vibrations, for some of the atoms, in the DFT code, 18 runs (95 atoms): 93 to 121 s each on one H100.", "r²SCAN vibrations, for some of the atoms, in the DFT code, 2 runs (95 atoms): 2,651 to 3,363 s each on 16 vCPUs (AMD EPYC).", "r²SCAN single point, with a search for lower electronic states, in the DFT code, 3 runs (95 atoms): 22 s each on one H100."]}